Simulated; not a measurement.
{"formula": "SrB6", "space_group": "Pm-3m", "property": "an insulator's band gap by Slater's half-occupation idea, a semilocal stand-in for GW", "method": {"name": "the DFT-1/2 method, starting from the crystal as relaxed in r²SCAN", "program": "VASP 6.6.1; Quantum ESPRESSO 7.5 for the free atoms' tabulated potentials", "run_in": "PBEsol-1/2", "in_general": "Ferreira, Marques and Teles's method (2008) adds to PBEsol the change in an atom's potential on losing half an electron, cut off to give the widest gap. It is self-consistent, without spin–orbit coupling. Against Tran and Blaha's measured gaps (2017), ours average 0.3 eV too wide for 32 semiconductors (at worst 1.0), and too narrow for five wide-gap oxides (0.5), seven wide-gap halides (1.0), and copper(I) oxide and halides (0.9). Quantum ESPRESSO's atomic code gives that change in the potential, and VASP the levels. Our own scripts trim the change, add it to the PAW data, choose the shells and radii, and find the band edges.", "caveats": ["Its base functional and its rule for d shells were kept here partly because the alternatives overshot measured gaps further, and this crystal may have been among those compared."]}, "caution": "Some of these results are doubtful; see the notes after them.", "values": {"band_gap_in_PBEsol-1/2_in_eV": 1.22, "excess_of_the_least_direct_gap_over_the_band_gap_in_PBEsol-1/2_in_eV": 0}, "structure": {"cell": {"a": 4.189}, "sites": [["Sr", "1a", 0, 0, 0], ["B", "6f", 0.2035, 0.5, 0.5]], "relaxed_in": "r²SCAN", "starting_structure": "a measured one from the Crystallography Open Database"}, "notes_on_the_results": {"notes": ["Band gap in PBEsol-1/2, by VASP, on the structure that r²SCAN gave: 1.22 eV, direct, at X. The crystal's ground state gave it no gap, and this method can open one in a real semimetal too, since it overshoots most semiconductors' gaps and leaves out spin–orbit coupling. In our tests it gave two of four real semimetals about 0.6 eV.", "In plain PBEsol, the valence top's projection on the atoms' orbitals is 97% B p. A quarter of an electron was taken from B 2p, since its atoms are bonded to corrected atoms and share the hole with them.", "The radius was scanned on a coarser k-mesh, where plain PBEsol gives no gap. With B 2p's potential cut off at 2.27, 2.66 and 3.11 Å, the gap is 1.17, 1.20 and 0.88 eV, so 2.49 Å was taken, at the peak of a curve through those.", "With the correction, the projection is 99% B p at the valence top, and 67% B p and 33% Sr d at the conduction bottom.", "Band gap in r²SCAN itself, by our DFT code in the ground state: none, or under 0.05 eV, as the valence and conduction bands touch or nearly do. Both edges are at X. The bands cross or nearly do, for instance at X."], "on_the_method": {"caveats": ["The crystal's ground state gave it no gap, and this method can open one in a real semimetal too, since it overshoots most semiconductors' gaps and leaves out spin–orbit coupling. In our tests it gave two of four real semimetals about 0.6 eV."]}}, "run_times": {"this_calculation": ["VASP, PBEsol-1/2 ground state and band-edge search, with the coarser runs that choose the correction (7 atoms, 256 k-points): 45 s on 16 vCPUs (AMD EPYC)."]}}